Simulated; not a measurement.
{"formula": "SbAsTeSe2", "space_group": "R3m", "property": "point defect", "of": {"defect": "Co on As's site"}, "method": {"name": "r²SCAN+rVV10 supercell at one k-point, searched from several starting structures in PBEsol, corrected for its size, and set against HSE06's band edges", "program": "VASP 6.6.1, with our DFT code for the band edges and the permittivity, and pydefect 0.10.1 for the correction", "known_error": "Twenty-nine levels of Ti to Cu, nearly all in tetrahedral semiconductors, were 0.2 eV from measured ones on average, but both in gaps of over 3.5 eV were 0.8 too high; formation energies were 0.5 eV off for Schottky and Frenkel pairs, nearly all in halides, and a like calculation of neutral oxygen vacancies was 0.8 eV off."}, "notes": ["An electron that might trap itself beside it wasn't sought. Only the nearest neighbours are listed, so longer bonds may be left out.", "The remaining notes are on the crystal's structure and ground state.", "The ground state's two gaps alone don't show whether spin–orbit coupling has inverted the bands.", "Without spin–orbit coupling, a narrow gap in r²SCAN+rVV10 of a compound of Sb, Te, Hg or Tl can be too wide as well as too narrow.", "With spin–orbit coupling a gap in r²SCAN+rVV10 is usually too narrow, unless the bands are inverted, so it needn't be nearer the real one than the gap without."], "caution": "Some of these results are doubtful; see the notes after them.", "values": {"host_band_gap_eV": 0.48, "stable_charges": [0, -1], "transition_levels": [{"charges": "0/-1", "above_valence_band_eV": 0.18, "below_conduction_band_eV": 0.3}], "formation_energy_with_fermi_level_at_valence_band_top_eV": {"0": 1.18, "-1": 1.36}, "formation_energy_with_fermi_level_in_mid_gap_eV": 1.12, "growth_for_these_energies": {"favours_the_defect": "most", "chemical_potentials_from_elements_at_0_K_eV": {"Co": -1.16, "As": -0.02}, "in_equilibrium_with": ["the phases into which the crystal would decompose, in its place", "elemental Te", "solid As₂Te₃ from the Materials Project", "solid CoAs₃ from the Materials Project"]}}, "structure": {"cell": {"a": 3.994, "c": 29.117}, "sites": [["Sb", "3a", 0, 0, 0], ["As", "3a", 0, 0, 0.2115], ["Te", "3a", 0, 0, 0.8235], ["Se", "3a", 0, 0, 0.3875], ["Se", "3a", 0, 0, 0.6035]], "relaxed_in": "r²SCAN+rVV10", "starting_structure": "a calculated one, made by putting other elements into a structure from the Materials Project or the Crystallography Open Database and relaxing it with the learned potential PET-OMat"}, "ground_state": {"method": "r²SCAN+rVV10", "program": "our DFT code", "energy_above_hull_meV_per_atom": 6, "magnetic_order": "none"}, "notes_on_the_results": {"notes": ["Charges from +2 to −2 were calculated, in a supercell of 50 atoms whose images lie 10.6 Å apart. There, at one mean-value k-point, away from Γ, VASP relaxed 25 defect structures with PBEsol, and then, with r²SCAN+rVV10, the best at each charge that the defect held. A relaxation stops, often at its first step in the second functional, once it is predicted to gain under 4 meV more in the first or 8 meV in the second, and that gain is counted. One that runs out of steps may have up to 50 meV left. The size correction (after Kumagai and Oba) uses a static permittivity of 20 to over 200 by axis, from our DFT code's perturbation theory with r²SCAN. That functional gives this crystal a direct gap of only 0.30 eV, so the permittivity is a rough one, from a coarse k-mesh that avoids the points of high symmetry.", "Aligned by the mean electrostatic potential, HSE06's valence-band top lies 0.11 eV below r²SCAN+rVV10's, and its conduction-band bottom 0.10 eV above r²SCAN+rVV10's, whose gap is 0.27 eV with the supercell's settings. These values leave out spin–orbit coupling, which narrows the ground state's gap by 0.13 eV. Unless it is said below, a deep level stays put while those edges move, so its depth changes by that edge's shift.", "At a charge of 0, it has 3 Se at 2.49 Å and 3 Te at 2.62 Å, where As had 3 Te at 2.80 Å and 3 Se at 2.87 Å, and lies 0.3 Å off the site. At a charge of −1, with three unpaired electrons and 86% of the atoms' spin on one Co, it has 3 Se at 2.65 Å and 3 Te at 2.74 to 2.79 Å, where As had 3 Te at 2.80 Å and 3 Se at 2.87 Å.", "These energies put the crystal 6 meV per atom above its competing phases of other formulas, which is within the functional's error, so it is taken as level with them, which narrows the chemical potentials' range or fixes them.", "Where Co has a partly filled d or f shell, its levels are less sure, since r²SCAN misplaces such a shell. The spin isn't settled, since with one unpaired electron the charge of −1 lies only about 0.11 eV higher than with three."]}, "run_times": {"this_property": ["Our DFT code, r²SCAN single point, 2 runs (5 atoms): 6 s (100 k-points) and 8 s (392 k-points) on 4 vCPUs (AMD EPYC).", "Our DFT code, r²SCAN single point with band energies, 3 runs (5 atoms, 200 k-points): from 6 s (bands at 3 k-points) to 18 s (bands at 104 k-points) on 4 vCPUs (AMD EPYC), summing to 32 s.", "Our DFT code, HSE06 single point with band energies (5 atoms, 121 k-points, bands at 6 k-points): 71 s on 16 vCPUs (Intel Xeon).", "Our DFT code, r²SCAN single point with band energies (5 atoms, 169 k-points, bands at 4 k-points): 5 s on 4 vCPUs (AMD EPYC 9R45).", "Our DFT code, r²SCAN DFPT permittivity and Born charges with their ground state (5 atoms, 100 k-points): 3.9 min on 4 vCPUs (AMD EPYC 9R45).", "Our DFT code, r²SCAN DFPT Γ-point phonons with their ground state (5 atoms, 100 k-points): 17 min on 4 vCPUs (Intel Xeon Platinum 8375C).", "pydefect, finite-size charge corrections, 24 runs: 2 to 4 s each on 4 vCPUs, summing to 66 s.", "Its runs, timed or not, include those on the perfect crystal, and any on an element, but not those behind its hull of competing phases."]}}